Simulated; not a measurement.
{"formula": "SiC", "space_group": "P3m1", "property": "point defect", "of": {"defect": "V on Si's site", "site": ["Si", "1c", "2/3", "1/3", 0.7]}, "method": {"name": "r²SCAN supercell at one k-point, searched from several starting structures in PBEsol, corrected for its size, and set against HSE06's band edges", "program": "VASP 6.6.1, with our DFT code for the band edges and the permittivity, and pydefect 0.10.1 for the correction", "known_error": "Twenty-nine levels of Ti to Cu, nearly all in tetrahedral semiconductors, were 0.2 eV from measured ones on average, but both in gaps of over 3.5 eV were 0.8 too high; formation energies were 0.5 eV off for Schottky and Frenkel pairs, nearly all in halides, and a like calculation of neutral oxygen vacancies was 0.8 eV off."}, "notes": ["Where V has a partly filled d or f shell, its levels are less sure, since r²SCAN misplaces such a shell.", "The remaining notes are on the crystal's structure and ground state.", "The gap in r²SCAN is typically 20 to 30% too narrow, by our tests."], "caution": "Some of these results are doubtful; see the notes after them.", "structure": {"cell": {"a": 3.078, "c": 25.182}, "sites": [["Si", "1a", 0, 0, 0], ["Si", "1a", 0, 0, 0.2001], ["Si", "1a", 0, 0, 0.4001], ["Si", "1a", 0, 0, 0.6002], ["Si", "1b", "1/3", "2/3", 0.1001], ["Si", "1b", "1/3", "2/3", 0.5002], ["Si", "1b", "1/3", "2/3", 0.8001], ["Si", "1c", "2/3", "1/3", 0.3001], ["Si", "1c", "2/3", "1/3", 0.7], ["Si", "1c", "2/3", "1/3", 0.9001], ["C", "1a", 0, 0, 0.075], ["C", "1a", 0, 0, 0.275], ["C", "1a", 0, 0, 0.4751], ["C", "1a", 0, 0, 0.6752], ["C", "1b", "1/3", "2/3", 0.1753], ["C", "1b", "1/3", "2/3", 0.5754], ["C", "1b", "1/3", "2/3", 0.8753], ["C", "1c", "2/3", "1/3", 0.3753], ["C", "1c", "2/3", "1/3", 0.775], ["C", "1c", "2/3", "1/3", 0.9751]], "relaxed_in": "r²SCAN", "starting_structure": "a measured one from the Crystallography Open Database"}, "values": {"host_band_gap_eV": 2.9, "stable_charges": [1, 0, -1], "transition_levels": [{"charges": "+1/0", "above_valence_band_eV": 1.5, "below_conduction_band_eV": 1.4}, {"charges": "0/-1", "above_valence_band_eV": 2.4, "below_conduction_band_eV": 0.5}], "formation_energy_with_fermi_level_at_valence_band_top_eV": {"+1": 1.11, "0": 2.61, "-1": 5.01}, "formation_energy_with_fermi_level_in_mid_gap_eV": 2.56, "growth_for_these_energies": {"favours_the_defect": "most", "chemical_potentials_from_elements_at_0_K_eV": {"V": -1.21, "Si": -0.6}, "in_equilibrium_with": ["elemental C", "solid V₆C₅ from the Materials Project"]}, "unpaired_electrons": {"+1": 0, "0": 1, "-1": 2}, "capture_of_a_carrier": {"charge_before": 0, "captures": "hole", "zero_phonon_line_eV": 1.5, "relaxation_energy_eV": 0.28, "mean_phonon_energy_meV": 98, "huang_rhys_factor": 2.8, "classical_barrier_to_nonradiative_capture_eV": 1.36, "emission_peak_if_radiative_eV": 1.23, "emission_width_at_300_K_eV": 0.4}}, "measured": ["Measured on SiC (6H, P63mc): defect level above the valence band 1.46 eV (single crystal, for V, donor, quasi-cubic Si sites, photo-neutralisation).", "Measured on SiC (6H, P63mc): defect level above the valence band 2.4 eV (for V, acceptor).", "Measured on SiC (6H, P63mc): defect level above the valence band 1.6 eV (for V, donor, D0/D+, photo-ESR).", "Measured on SiC (6H, P63mc): defect level below the conduction band 1.53 eV (single crystal, for V, donor, tentative identification, thermal activation energy, DLTS).", "Measured on SiC (phase not stated): defect level below the conduction band 0.6 eV (single crystal, for V, acceptor, Si site).", "Measured on SiC (6H, P63mc): defect level below the conduction band 1.42 eV (for V, donor).", "Measured on SiC (6H, P63mc): defect level below the conduction band 0.66 eV (single crystal, for V, acceptor, substitutional on Si site, temperature-dependent resistivity).", "Measured on SiC (6H, P63mc): defect level below the conduction band 1.35 eV (for V, donor).", "Measured on SiC (6H, P63mc): defect level below the conduction band 0.66 eV (for V, acceptor, Hall effect)."], "ground_state": {"method": "r²SCAN", "program": "our DFT code", "energy_above_hull_meV_per_atom": 0, "magnetic_order": "none"}, "notes_on_the_results": {"notes": ["Charges from +1 to −1 were calculated, in a supercell of 180 atoms whose images lie 9.2 Å apart. There, at one mean-value k-point, away from Γ, VASP relaxed 16 defect structures with PBEsol, and then, with r²SCAN, the best at each charge that the defect held. A relaxation stops, often at its first step in the second functional, once it is predicted to gain under 4 meV more in the first or 8 meV in the second, and that gain is counted. One that runs out of steps may have up to 50 meV left. The size correction (after Kumagai and Oba) uses a static permittivity of 9.8 to 10.3 by axis. Of three sites it is on the one that is lowest at a charge of +1, by 0.01 and 0.04 eV in PBEsol. Its other charges were started only there, and on another site its levels may differ. Of the ten sites that Si has, only three were calculated.", "Aligned by the mean electrostatic potential, HSE06's valence-band top lies 0.49 eV below r²SCAN's, and its conduction-band bottom 0.03 eV above r²SCAN's, whose gap is 2.38 eV with the supercell's settings. Unless it is said below, a deep level stays put while those edges move, so its depth changes by that edge's shift.", "At a charge of +1, it has 4 C at 1.92 Å, where Si had 4 C at 1.89 Å. At a charge of 0, with one unpaired electron and 85% of the atoms' spin on one V, it has 4 C at 1.97 Å, where Si had 4 C at 1.89 Å. At a charge of −1, with two unpaired electrons and 89% of the atoms' spin on one V, it has 4 C at 2.00 to 2.03 Å, where Si had 4 C at 1.89 Å.", "At a charge of 0 the defect can capture a hole from the valence-band top, which frees 1.50 eV. The atoms then move, by 0.6 amu^½ Å in mass-weighted distance, and give 0.28 eV to phonons, so the emission peaks at 1.23 eV. Of that relaxation, 0.03 eV is the correction for the cell's size, mostly for the ions' polarisation beyond it. The motion and its forces are only those within the cell. By the forces that set off that motion, the phonons' mean energy is 98 meV, and so the Huang–Rhys factor is 2.8. That makes the band 0.39 eV wide at half its height in the cold, and 0.40 eV at 300 K. The two states' parabolas cross 1.4 eV up, which is the classical barrier to capture without light. Any error in HSE06's gap passes into these energies. Stiff modes rule the phonons' mean energy, so the Huang–Rhys factor is a lower bound. This isn't the light of a transition within V's own d or f shells, which wasn't calculated. In our tests in GaN, this method's emission peaks were 0.15 to 0.9 eV too low.", "Only the nearest neighbours are listed, so longer bonds may be left out. HSE06 often makes so wide a gap too narrow, by a few tenths of an eV or, in the widest, by over 2 eV, so levels may lie further from one edge or both than is given, and one just inside the true gap may be missed. The edges' error also passes into the formation energies of charged states, and of those with a shallow or localised carrier.", "The remaining notes are on the crystal's structure and ground state.", "Another structure of this formula is level with the crystal within the error of its estimate. The estimate rests on a stored DFT result in VASP's r²SCAN, shifted by a fit to the scale of our DFT code's r²SCAN. Only the shift depends on a structure that a learned potential relaxed."]}, "run_times": {"this_property": ["Our DFT code, r²SCAN single point (20 atoms, 64 k-points): 9 s on 4 vCPUs (AMD EPYC 7R13).", "Our DFT code, HSE06 single point (20 atoms, 64 k-points): 28 s on 16 vCPUs (AMD EPYC).", "Our DFT code, r²SCAN single point with band energies (20 atoms, 144 k-points, bands at 4 k-points): 10 s on 4 vCPUs (Intel Xeon 6975P-C).", "Our DFT code, r²SCAN DFPT Γ-point phonons, permittivity and Born charges with their ground state (20 atoms, 64 k-points, further k-points of its own for the field's response): 5 s on one H100 GPU.", "pydefect, finite-size charge corrections, 17 runs: 3 to 5 s each on 4 vCPUs, summing to 67 s.", "Its runs, timed or not, include those on the perfect crystal, and any on an element, but not those behind its hull of competing phases."]}}